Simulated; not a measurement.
{"series": "A free film of Hf0.5Zr0.5O2 with faces that come from the fluorite cube's {100}, 6 layers of cations thick, with its lattice free, bare", "what_changes": "the phase and its face", "about": "These values are gathered from the members' own records, and the series may have further members that aren't given here. A pair of members is compared in the methods that have both. The methods disagree on it if two put it in opposite orders, each by more than any stated margin, and it's otherwise too close to tell if one is within that margin. Signs are counted likewise. A percentage is null where the mean size is within the margin. Agreement between methods doesn't show that they're right.", "quantities": [{"quantity": "the mean surface energy of its two faces, in J/m²", "methods_and_checks": ["Single points, in VASP unless another code is named, on r²SCAN+rVV10 structures that the learned potential PET-MAD searched, at 0 K with static nuclei. One-shot HSE06 is HSE06's energy and levels on r²SCAN+rVV10's orbitals, without self-consistency. r²SCAN+rVV10's bare surface energies, as means over Wulff shapes, against 17 measured on oxides, nearly all by calorimetry on powders: 28% off on average (our mark is 25%), and 7 are too large in size; the changes between them are 79% off (mark 50%), and 37 of 49 go the right way. This missed our marks. The measurements disagree too: monoclinic ZrO2 has 3.45 J/m² by its heat of solution (Radha et al., 2009), and 1.93 by that of adsorbing water (Drazin and Castro, 2015). r²SCAN+rVV10's shifts of the outer atoms, against 18 from diffraction on TiO2, Al2O3, MgO and ZnO: 64% off on average (our mark is 40%), and 12 are too large in size; 16 of 18 have the right sign. This missed our marks. A search with twice the effort, from another seed, found a lower form, by over 0.02 J/m², in 0 of 40 bare films that keep their phase. The largest gain was 0.00 J/m², or 0% of their mean surface energy. The records give the forms so found, but a film with no such start may have missed as much."], "members": [{"member": "antipolar orthorhombic (Pbca), (001)", "note": "It was cut through a plane of cations, which left at least one face grooved or stepped, with its outer plane only partly filled. Its layers here are equal groups of cations in order of their heights as cut, and one may span two planes. It isn't the lowest form, as even at the crystal's own lattice a film that we count as having left this phase lies 0.15 J/m² lower in r²SCAN+rVV10.", "r²SCAN+rVV10": 2.074, "r²SCAN": 1.802, "PBEsol": 1.655, "LDA": 1.899, "one-shot HSE06": 1.656}, {"member": "antipolar orthorhombic (Pbca), (010)", "note": "It isn't the lowest form, as even at the crystal's own lattice a film that we count as having left this phase lies 0.04 J/m² lower in r²SCAN+rVV10.", "r²SCAN+rVV10": 2.073, "r²SCAN": 1.797, "PBEsol": 1.684, "LDA": 1.947, "one-shot HSE06": 1.638, "PBEsol in Quantum ESPRESSO": 1.673}, {"member": "antipolar orthorhombic (Pbca), (100)", "note": "It isn't the lowest form, as even at the crystal's own lattice a film that we count as having left this phase lies 0.34 J/m² lower in r²SCAN+rVV10.", "r²SCAN+rVV10": 2.218, "r²SCAN": 1.962, "PBEsol": 1.815, "LDA": 2.052, "one-shot HSE06": 1.828, "HSE06": 1.823}, {"member": "monoclinic (P2₁/c), (001)", "note": "It has left its phase, as it was cut."}, {"member": "monoclinic (P2₁/c), (010)", "r²SCAN+rVV10": 1.64, "r²SCAN": 1.429, "PBEsol": 1.347, "LDA": 1.559, "one-shot HSE06": 1.305, "HSE06": 1.305}, {"member": "monoclinic (P2₁/c), (100)", "r²SCAN+rVV10": 2.061, "r²SCAN": 1.83, "PBEsol": 1.693, "LDA": 1.915, "one-shot HSE06": 1.71, "HSE06": 1.707}, {"member": "non-polar orthorhombic (Pbcn), (100)", "note": "It isn't the lowest form, as even at the crystal's own lattice a film that we count as having left this phase lies 0.35 J/m² lower in r²SCAN+rVV10.", "r²SCAN+rVV10": 2.194, "r²SCAN": 1.942, "PBEsol": 1.786, "LDA": 2.036, "one-shot HSE06": 1.788, "HSE06": 1.783}, {"member": "polar orthorhombic (Pca2₁), (001)", "note": "It has left its phase, as it was cut. DFT relaxed no start in that phase."}, {"member": "polar orthorhombic (Pca2₁), (010)", "note": "It isn't the lowest form, as even at the crystal's own lattice a film that we count as having left this phase lies 0.38 J/m² lower in r²SCAN+rVV10.", "r²SCAN+rVV10": 2.185, "r²SCAN": 1.94, "PBEsol": 1.79, "LDA": 2.02, "one-shot HSE06": 1.812, "HSE06": 1.808}, {"member": "polar orthorhombic (Pca2₁), (100)", "note": "It has left its phase, as it was cut."}, {"member": "tetragonal (P4₂/nmc), (001)", "note": "It has left its phase, as it was cut."}, {"member": "tetragonal (P4₂/nmc), (110)", "note": "It isn't the lowest form, as even at the crystal's own lattice a film that we count as having left this phase lies 0.55 J/m² lower in r²SCAN+rVV10.", "r²SCAN+rVV10": 2.103, "r²SCAN": 1.858, "PBEsol": 1.76, "LDA": 2.0, "one-shot HSE06": 1.719, "HSE06": 1.716}], "agreement": {"margin": 0.02, "all methods": {"on_each_member's_sign": {"agree": 8, "disagree": 0}, "on_each_pair's_order": {"agree": 20, "disagree": 1, "too_close_to_tell": 7}}, "r²SCAN against r²SCAN+rVV10": {"on_each_member's_sign": {"agree": 8, "disagree": 0}, "on_each_pair's_order": {"agree": 23, "disagree": 0, "too_close_to_tell": 5}, "mean_difference": -0.248, "mean_absolute_difference_as_percent_of_the_mean_size": 12.0, "mean_absolute_difference_in_changes_between_members_as_percent_of_their_mean_size": 13.8}, "PBEsol against r²SCAN+rVV10": {"on_each_member's_sign": {"agree": 8, "disagree": 0}, "on_each_pair's_order": {"agree": 24, "disagree": 0, "too_close_to_tell": 4}, "mean_difference": -0.377, "mean_absolute_difference_as_percent_of_the_mean_size": 18.2, "mean_absolute_difference_in_changes_between_members_as_percent_of_their_mean_size": 26.0}, "LDA against r²SCAN+rVV10": {"on_each_member's_sign": {"agree": 8, "disagree": 0}, "on_each_pair's_order": {"agree": 22, "disagree": 0, "too_close_to_tell": 6}, "mean_difference": -0.14, "mean_absolute_difference_as_percent_of_the_mean_size": 6.8, "mean_absolute_difference_in_changes_between_members_as_percent_of_their_mean_size": 21.7}, "one-shot HSE06 against r²SCAN+rVV10": {"on_each_member's_sign": {"agree": 8, "disagree": 0}, "on_each_pair's_order": {"agree": 22, "disagree": 0, "too_close_to_tell": 6}, "mean_difference": -0.386, "mean_absolute_difference_as_percent_of_the_mean_size": 18.7, "mean_absolute_difference_in_changes_between_members_as_percent_of_their_mean_size": 22.5}, "HSE06 against r²SCAN+rVV10": {"on_each_member's_sign": {"agree": 6, "disagree": 0}, "on_each_pair's_order": {"agree": 12, "disagree": 0, "too_close_to_tell": 3}, "mean_difference": -0.377, "mean_absolute_difference_as_percent_of_the_mean_size": 18.2, "mean_absolute_difference_in_changes_between_members_as_percent_of_their_mean_size": 15.2}}}, {"quantity": "the film's energy over the compound's usual crystal, in meV per cation", "methods_and_checks": ["Single points, in VASP unless another code is named, on r²SCAN+rVV10 structures that the learned potential PET-MAD searched, at 0 K with static nuclei. One-shot HSE06 is HSE06's energy and levels on r²SCAN+rVV10's orbitals, without self-consistency. r²SCAN+rVV10's bare surface energies, as means over Wulff shapes, against 17 measured on oxides, nearly all by calorimetry on powders: 28% off on average (our mark is 25%), and 7 are too large in size; the changes between them are 79% off (mark 50%), and 37 of 49 go the right way. This missed our marks. The measurements disagree too: monoclinic ZrO2 has 3.45 J/m² by its heat of solution (Radha et al., 2009), and 1.93 by that of adsorbing water (Drazin and Castro, 2015). r²SCAN+rVV10's shifts of the outer atoms, against 18 from diffraction on TiO2, Al2O3, MgO and ZnO: 64% off on average (our mark is 40%), and 12 are too large in size; 16 of 18 have the right sign. This missed our marks. A search with twice the effort, from another seed, found a lower form, by over 0.02 J/m², in 0 of 40 bare films that keep their phase. The largest gain was 0.00 J/m², or 0% of their mean surface energy. The records give the forms so found, but a film with no such start may have missed as much."], "members": [{"member": "antipolar orthorhombic (Pbca), (001)", "note": "It was cut through a plane of cations, which left at least one face grooved or stepped, with its outer plane only partly filled. Its layers here are equal groups of cations in order of their heights as cut, and one may span two planes. It isn't the lowest form, as even at the crystal's own lattice a film that we count as having left this phase lies 0.15 J/m² lower in r²SCAN+rVV10.", "r²SCAN+rVV10": 588.5, "r²SCAN": 533.5, "PBEsol": 493.0, "LDA": 545.9, "one-shot HSE06": 507.5}, {"member": "antipolar orthorhombic (Pbca), (010)", "note": "It isn't the lowest form, as even at the crystal's own lattice a film that we count as having left this phase lies 0.04 J/m² lower in r²SCAN+rVV10.", "r²SCAN+rVV10": 568.7, "r²SCAN": 515.3, "PBEsol": 485.4, "LDA": 540.9, "one-shot HSE06": 487.1}, {"member": "antipolar orthorhombic (Pbca), (100)", "note": "It isn't the lowest form, as even at the crystal's own lattice a film that we count as having left this phase lies 0.34 J/m² lower in r²SCAN+rVV10.", "r²SCAN+rVV10": 633.6, "r²SCAN": 582.4, "PBEsol": 541.6, "LDA": 593.0, "one-shot HSE06": 559.1, "HSE06": 558.4}, {"member": "monoclinic (P2₁/c), (001)", "note": "It has left its phase, as it was cut.", "r²SCAN+rVV10": 397.3, "r²SCAN": 333.0, "PBEsol": 311.4, "LDA": 379.1, "one-shot HSE06": 291.0, "HSE06": 290.6}, {"member": "monoclinic (P2₁/c), (010)", "r²SCAN+rVV10": 453.1, "r²SCAN": 394.9, "PBEsol": 372.1, "LDA": 430.9, "one-shot HSE06": 360.7, "HSE06": 360.5}, {"member": "monoclinic (P2₁/c), (100)", "r²SCAN+rVV10": 588.2, "r²SCAN": 522.5, "PBEsol": 483.4, "LDA": 546.6, "one-shot HSE06": 488.2, "HSE06": 487.2}, {"member": "non-polar orthorhombic (Pbcn), (100)", "note": "It isn't the lowest form, as even at the crystal's own lattice a film that we count as having left this phase lies 0.35 J/m² lower in r²SCAN+rVV10.", "r²SCAN+rVV10": 808.9, "r²SCAN": 706.6, "PBEsol": 697.2, "LDA": 822.7, "one-shot HSE06": 634.0, "HSE06": 634.3}, {"member": "polar orthorhombic (Pca2₁), (001)", "note": "It has left its phase, as it was cut. DFT relaxed no start in that phase.", "r²SCAN+rVV10": 397.3, "r²SCAN": 333.0, "PBEsol": 311.3, "LDA": 378.9, "one-shot HSE06": 291.2, "HSE06": 290.8}, {"member": "polar orthorhombic (Pca2₁), (010)", "note": "It isn't the lowest form, as even at the crystal's own lattice a film that we count as having left this phase lies 0.38 J/m² lower in r²SCAN+rVV10.", "r²SCAN+rVV10": 642.4, "r²SCAN": 590.6, "PBEsol": 549.8, "LDA": 601.3, "one-shot HSE06": 566.9, "HSE06": 566.1}, {"member": "polar orthorhombic (Pca2₁), (100)", "note": "It has left its phase, as it was cut.", "r²SCAN+rVV10": 399.9, "r²SCAN": 335.7, "PBEsol": 314.6, "LDA": 382.3, "one-shot HSE06": 295.3, "HSE06": 294.9}, {"member": "tetragonal (P4₂/nmc), (001)", "note": "It has left its phase, as it was cut.", "r²SCAN+rVV10": 397.3, "r²SCAN": 333.1, "PBEsol": 311.4, "LDA": 378.9, "one-shot HSE06": 293.2, "HSE06": 292.7}, {"member": "tetragonal (P4₂/nmc), (110)", "note": "It isn't the lowest form, as even at the crystal's own lattice a film that we count as having left this phase lies 0.55 J/m² lower in r²SCAN+rVV10.", "r²SCAN+rVV10": 668.6, "r²SCAN": 621.0, "PBEsol": 586.8, "LDA": 630.2, "one-shot HSE06": 594.8, "HSE06": 593.0}], "agreement": {"margin": 3.0, "all methods": {"on_each_member's_sign": {"agree": 12, "disagree": 0}, "on_each_pair's_order": {"agree": 58, "disagree": 0, "too_close_to_tell": 8}}, "r²SCAN against r²SCAN+rVV10": {"on_each_member's_sign": {"agree": 12, "disagree": 0}, "on_each_pair's_order": {"agree": 59, "disagree": 0, "too_close_to_tell": 7}, "mean_difference": -61.9, "mean_absolute_difference_as_percent_of_the_mean_size": 11.3, "mean_absolute_difference_in_changes_between_members_as_percent_of_their_mean_size": 8.8}, "PBEsol against r²SCAN+rVV10": {"on_each_member's_sign": {"agree": 12, "disagree": 0}, "on_each_pair's_order": {"agree": 58, "disagree": 0, "too_close_to_tell": 8}, "mean_difference": -90.5, "mean_absolute_difference_as_percent_of_the_mean_size": 16.6, "mean_absolute_difference_in_changes_between_members_as_percent_of_their_mean_size": 6.7}, "LDA against r²SCAN+rVV10": {"on_each_member's_sign": {"agree": 12, "disagree": 0}, "on_each_pair's_order": {"agree": 59, "disagree": 0, "too_close_to_tell": 7}, "mean_difference": -26.1, "mean_absolute_difference_as_percent_of_the_mean_size": 5.2, "mean_absolute_difference_in_changes_between_members_as_percent_of_their_mean_size": 11.4}, "one-shot HSE06 against r²SCAN+rVV10": {"on_each_member's_sign": {"agree": 12, "disagree": 0}, "on_each_pair's_order": {"agree": 58, "disagree": 0, "too_close_to_tell": 8}, "mean_difference": -97.9, "mean_absolute_difference_as_percent_of_the_mean_size": 18.0, "mean_absolute_difference_in_changes_between_members_as_percent_of_their_mean_size": 17.6}, "HSE06 against r²SCAN+rVV10": {"on_each_member's_sign": {"agree": 10, "disagree": 0}, "on_each_pair's_order": {"agree": 39, "disagree": 0, "too_close_to_tell": 6}, "mean_difference": -102.0, "mean_absolute_difference_as_percent_of_the_mean_size": 18.9, "mean_absolute_difference_in_changes_between_members_as_percent_of_their_mean_size": 17.0}}}, {"quantity": "the film's gap, in eV", "methods_and_checks": ["Single points, in VASP unless another code is named, on r²SCAN+rVV10 structures that the learned potential PET-MAD searched, at 0 K with static nuclei. One-shot HSE06 is HSE06's energy and levels on r²SCAN+rVV10's orbitals, without self-consistency. The crystals' ionisation energies in HSE06, one-shot or self-consistent, against 9 from photoemission on oxides and GaN: 7% off on average (our mark is 10%), and 3 are too large in size; the changes between them are 71% off (mark 50%), and 24 of 27 go the right way. This missed our marks. A search with twice the effort, from another seed, found a lower form, by over 0.02 J/m², in 0 of 40 bare films that keep their phase. The largest gain was 0.00 J/m², or 0% of their mean surface energy. The records give the forms so found, but a film with no such start may have missed as much. One-shot gaps are wider than self-consistent ones by 10% in TiO2, 32% in CeO2, and within 5% of them in our other compounds that had both."], "members": [{"member": "antipolar orthorhombic (Pbca), (001)", "note": "It was cut through a plane of cations, which left at least one face grooved or stepped, with its outer plane only partly filled. Its layers here are equal groups of cations in order of their heights as cut, and one may span two planes. It isn't the lowest form, as even at the crystal's own lattice a film that we count as having left this phase lies 0.15 J/m² lower in r²SCAN+rVV10.", "r²SCAN+rVV10": 3.87, "one-shot HSE06": 5.04}, {"member": "antipolar orthorhombic (Pbca), (010)", "note": "It isn't the lowest form, as even at the crystal's own lattice a film that we count as having left this phase lies 0.04 J/m² lower in r²SCAN+rVV10.", "r²SCAN+rVV10": 3.55, "one-shot HSE06": 4.77}, {"member": "antipolar orthorhombic (Pbca), (100)", "note": "It isn't the lowest form, as even at the crystal's own lattice a film that we count as having left this phase lies 0.34 J/m² lower in r²SCAN+rVV10.", "r²SCAN+rVV10": 4.11, "one-shot HSE06": 5.31, "HSE06": 5.21}, {"member": "monoclinic (P2₁/c), (001)", "note": "It has left its phase, as it was cut.", "r²SCAN+rVV10": 4.82, "one-shot HSE06": 6.09, "HSE06": 5.97}, {"member": "monoclinic (P2₁/c), (010)", "r²SCAN+rVV10": 4.15, "one-shot HSE06": 5.36, "HSE06": 5.28}, {"member": "monoclinic (P2₁/c), (100)", "r²SCAN+rVV10": 3.99, "one-shot HSE06": 5.17, "HSE06": 5.05}, {"member": "non-polar orthorhombic (Pbcn), (100)", "note": "It isn't the lowest form, as even at the crystal's own lattice a film that we count as having left this phase lies 0.35 J/m² lower in r²SCAN+rVV10.", "r²SCAN+rVV10": 4.67, "one-shot HSE06": 5.88, "HSE06": 5.76}, {"member": "polar orthorhombic (Pca2₁), (001)", "note": "It has left its phase, as it was cut. DFT relaxed no start in that phase.", "r²SCAN+rVV10": 4.81, "one-shot HSE06": 6.09, "HSE06": 5.97}, {"member": "polar orthorhombic (Pca2₁), (010)", "note": "It isn't the lowest form, as even at the crystal's own lattice a film that we count as having left this phase lies 0.38 J/m² lower in r²SCAN+rVV10.", "r²SCAN+rVV10": 4.16, "one-shot HSE06": 5.33, "HSE06": 5.23}, {"member": "polar orthorhombic (Pca2₁), (100)", "note": "It has left its phase, as it was cut.", "r²SCAN+rVV10": 4.81, "one-shot HSE06": 6.09, "HSE06": 5.97}, {"member": "tetragonal (P4₂/nmc), (001)", "note": "It has left its phase, as it was cut.", "r²SCAN+rVV10": 4.82, "one-shot HSE06": 6.09, "HSE06": 5.97}, {"member": "tetragonal (P4₂/nmc), (110)", "note": "It isn't the lowest form, as even at the crystal's own lattice a film that we count as having left this phase lies 0.55 J/m² lower in r²SCAN+rVV10.", "r²SCAN+rVV10": 3.95, "one-shot HSE06": 5.19, "HSE06": 5.07}], "agreement": {"margin": 0.05, "all methods": {"on_each_member's_sign": {"agree": 12, "disagree": 0}, "on_each_pair's_order": {"agree": 56, "disagree": 0, "too_close_to_tell": 10}}, "one-shot HSE06 against r²SCAN+rVV10": {"on_each_member's_sign": {"agree": 12, "disagree": 0}, "on_each_pair's_order": {"agree": 56, "disagree": 0, "too_close_to_tell": 10}, "mean_difference": 1.22, "mean_absolute_difference_as_percent_of_the_mean_size": 28.4, "mean_absolute_difference_in_changes_between_members_as_percent_of_their_mean_size": 9.6}, "HSE06 against r²SCAN+rVV10": {"on_each_member's_sign": {"agree": 10, "disagree": 0}, "on_each_pair's_order": {"agree": 35, "disagree": 0, "too_close_to_tell": 10}, "mean_difference": 1.12, "mean_absolute_difference_as_percent_of_the_mean_size": 25.3, "mean_absolute_difference_in_changes_between_members_as_percent_of_their_mean_size": 10.1}}}, {"quantity": "the crystal's ionisation energy through the film's faces, as their mean, in eV", "methods_and_checks": ["Single points, in VASP unless another code is named, on r²SCAN+rVV10 structures that the learned potential PET-MAD searched, at 0 K with static nuclei. One-shot HSE06 is HSE06's energy and levels on r²SCAN+rVV10's orbitals, without self-consistency. The crystals' ionisation energies in HSE06, one-shot or self-consistent, against 9 from photoemission on oxides and GaN: 7% off on average (our mark is 10%), and 3 are too large in size; the changes between them are 71% off (mark 50%), and 24 of 27 go the right way. This missed our marks. A search with twice the effort, from another seed, found a lower form, by over 0.02 J/m², in 0 of 40 bare films that keep their phase. The largest gain was 0.00 J/m², or 0% of their mean surface energy. The records give the forms so found, but a film with no such start may have missed as much. One-shot gaps are wider than self-consistent ones by 10% in TiO2, 32% in CeO2, and within 5% of them in our other compounds that had both."], "members": [{"member": "antipolar orthorhombic (Pbca), (001)", "note": "It was cut through a plane of cations, which left at least one face grooved or stepped, with its outer plane only partly filled. Its layers here are equal groups of cations in order of their heights as cut, and one may span two planes. It isn't the lowest form, as even at the crystal's own lattice a film that we count as having left this phase lies 0.15 J/m² lower in r²SCAN+rVV10.", "r²SCAN+rVV10": 7.77, "one-shot HSE06": 8.53}, {"member": "antipolar orthorhombic (Pbca), (010)", "note": "It isn't the lowest form, as even at the crystal's own lattice a film that we count as having left this phase lies 0.04 J/m² lower in r²SCAN+rVV10.", "r²SCAN+rVV10": 8.69, "one-shot HSE06": 9.45}, {"member": "antipolar orthorhombic (Pbca), (100)", "note": "It isn't the lowest form, as even at the crystal's own lattice a film that we count as having left this phase lies 0.34 J/m² lower in r²SCAN+rVV10.", "r²SCAN+rVV10": 7.94, "one-shot HSE06": 8.7, "HSE06": 8.7}, {"member": "monoclinic (P2₁/c), (001)", "note": "It has left its phase, as it was cut."}, {"member": "monoclinic (P2₁/c), (010)", "r²SCAN+rVV10": 8.14, "one-shot HSE06": 8.87, "HSE06": 8.89}, {"member": "monoclinic (P2₁/c), (100)", "r²SCAN+rVV10": 7.84, "one-shot HSE06": 8.57, "HSE06": 8.58}, {"member": "non-polar orthorhombic (Pbcn), (100)", "note": "It isn't the lowest form, as even at the crystal's own lattice a film that we count as having left this phase lies 0.35 J/m² lower in r²SCAN+rVV10.", "r²SCAN+rVV10": 8.14, "one-shot HSE06": 8.89, "HSE06": 8.9}, {"member": "polar orthorhombic (Pca2₁), (001)", "note": "It has left its phase, as it was cut. DFT relaxed no start in that phase."}, {"member": "polar orthorhombic (Pca2₁), (010)", "note": "It isn't the lowest form, as even at the crystal's own lattice a film that we count as having left this phase lies 0.38 J/m² lower in r²SCAN+rVV10.", "r²SCAN+rVV10": 7.81, "one-shot HSE06": 8.57, "HSE06": 8.57}, {"member": "polar orthorhombic (Pca2₁), (100)", "note": "It has left its phase, as it was cut."}, {"member": "tetragonal (P4₂/nmc), (001)", "note": "It has left its phase, as it was cut."}, {"member": "tetragonal (P4₂/nmc), (110)", "note": "It isn't the lowest form, as even at the crystal's own lattice a film that we count as having left this phase lies 0.55 J/m² lower in r²SCAN+rVV10.", "r²SCAN+rVV10": 8.27, "one-shot HSE06": 8.98, "HSE06": 9.0}], "agreement": {"margin": 0.05, "all methods": {"on_each_member's_sign": {"agree": 8, "disagree": 0}, "on_each_pair's_order": {"agree": 24, "disagree": 0, "too_close_to_tell": 4}}, "one-shot HSE06 against r²SCAN+rVV10": {"on_each_member's_sign": {"agree": 8, "disagree": 0}, "on_each_pair's_order": {"agree": 24, "disagree": 0, "too_close_to_tell": 4}, "mean_difference": 0.745, "mean_absolute_difference_as_percent_of_the_mean_size": 9.2, "mean_absolute_difference_in_changes_between_members_as_percent_of_their_mean_size": 6.1}, "HSE06 against r²SCAN+rVV10": {"on_each_member's_sign": {"agree": 6, "disagree": 0}, "on_each_pair's_order": {"agree": 13, "disagree": 0, "too_close_to_tell": 2}, "mean_difference": 0.75, "mean_absolute_difference_as_percent_of_the_mean_size": 9.3, "mean_absolute_difference_in_changes_between_members_as_percent_of_their_mean_size": 6.5}}}, {"quantity": "the mean strain of the free lattice, in per cent", "methods_and_checks": ["Single points, in VASP unless another code is named, on r²SCAN+rVV10 structures that the learned potential PET-MAD searched, at 0 K with static nuclei. One-shot HSE06 is HSE06's energy and levels on r²SCAN+rVV10's orbitals, without self-consistency. It hasn't been checked against measurements. A search with twice the effort, from another seed, found a lower form, by over 0.02 J/m², in 0 of 40 bare films that keep their phase. The largest gain was 0.00 J/m², or 0% of their mean surface energy. The records give the forms so found, but a film with no such start may have missed as much."], "members": [{"member": "antipolar orthorhombic (Pbca), (001)", "note": "It was cut through a plane of cations, which left at least one face grooved or stepped, with its outer plane only partly filled. Its layers here are equal groups of cations in order of their heights as cut, and one may span two planes. It isn't the lowest form, as even at the crystal's own lattice a film that we count as having left this phase lies 0.15 J/m² lower in r²SCAN+rVV10.", "r²SCAN+rVV10": -0.14}, {"member": "antipolar orthorhombic (Pbca), (010)", "note": "It isn't the lowest form, as even at the crystal's own lattice a film that we count as having left this phase lies 0.04 J/m² lower in r²SCAN+rVV10.", "r²SCAN+rVV10": 0.64}, {"member": "antipolar orthorhombic (Pbca), (100)", "note": "It isn't the lowest form, as even at the crystal's own lattice a film that we count as having left this phase lies 0.34 J/m² lower in r²SCAN+rVV10.", "r²SCAN+rVV10": 0.32}, {"member": "monoclinic (P2₁/c), (001)", "note": "It has left its phase, as it was cut.", "r²SCAN+rVV10": -0.68}, {"member": "monoclinic (P2₁/c), (010)", "r²SCAN+rVV10": -0.93}, {"member": "monoclinic (P2₁/c), (100)", "r²SCAN+rVV10": -0.01}, {"member": "non-polar orthorhombic (Pbcn), (100)", "note": "It isn't the lowest form, as even at the crystal's own lattice a film that we count as having left this phase lies 0.35 J/m² lower in r²SCAN+rVV10.", "r²SCAN+rVV10": 2.33}, {"member": "polar orthorhombic (Pca2₁), (001)", "note": "It has left its phase, as it was cut. DFT relaxed no start in that phase.", "r²SCAN+rVV10": -0.35}, {"member": "polar orthorhombic (Pca2₁), (010)", "note": "It isn't the lowest form, as even at the crystal's own lattice a film that we count as having left this phase lies 0.38 J/m² lower in r²SCAN+rVV10.", "r²SCAN+rVV10": 0.21}, {"member": "polar orthorhombic (Pca2₁), (100)", "note": "It has left its phase, as it was cut.", "r²SCAN+rVV10": 1.45}, {"member": "tetragonal (P4₂/nmc), (001)", "note": "It has left its phase, as it was cut.", "r²SCAN+rVV10": 1.18}, {"member": "tetragonal (P4₂/nmc), (110)", "note": "It isn't the lowest form, as even at the crystal's own lattice a film that we count as having left this phase lies 0.55 J/m² lower in r²SCAN+rVV10.", "r²SCAN+rVV10": -1.53}]}, {"quantity": "the vacuum's level beside the polarisation's negative face, over that beside its positive one, in eV", "methods_and_checks": ["Single points, in VASP unless another code is named, on r²SCAN+rVV10 structures that the learned potential PET-MAD searched, at 0 K with static nuclei. One-shot HSE06 is HSE06's energy and levels on r²SCAN+rVV10's orbitals, without self-consistency. It hasn't been checked against measurements. A search with twice the effort, from another seed, found a lower form, by over 0.02 J/m², in 0 of 40 bare films that keep their phase. The largest gain was 0.00 J/m², or 0% of their mean surface energy. The records give the forms so found, but a film with no such start may have missed as much."], "members": [{"member": "polar orthorhombic (Pca2₁), (001)", "note": "It has left its phase, as it was cut. DFT relaxed no start in that phase.", "r²SCAN+rVV10": -0.01, "r²SCAN": -0.01, "PBEsol": -0.01, "LDA": -0.01}, {"member": "polar orthorhombic (Pca2₁), (100)", "note": "It has left its phase, as it was cut.", "r²SCAN+rVV10": 0.0, "r²SCAN": 0.0, "PBEsol": 0.0, "LDA": 0.0}], "agreement": {"margin": 0.05, "all methods": {"on_each_member's_sign": {"agree": 0, "disagree": 0, "too_close_to_tell": 2}, "on_each_pair's_order": {"agree": 0, "disagree": 0, "too_close_to_tell": 1}}, "r²SCAN against r²SCAN+rVV10": {"on_each_member's_sign": {"agree": 0, "disagree": 0, "too_close_to_tell": 2}, "on_each_pair's_order": {"agree": 0, "disagree": 0, "too_close_to_tell": 1}, "mean_difference": 0.0, "mean_absolute_difference_as_percent_of_the_mean_size": null, "mean_absolute_difference_in_changes_between_members_as_percent_of_their_mean_size": null}, "PBEsol against r²SCAN+rVV10": {"on_each_member's_sign": {"agree": 0, "disagree": 0, "too_close_to_tell": 2}, "on_each_pair's_order": {"agree": 0, "disagree": 0, "too_close_to_tell": 1}, "mean_difference": 0.0, "mean_absolute_difference_as_percent_of_the_mean_size": null, "mean_absolute_difference_in_changes_between_members_as_percent_of_their_mean_size": null}, "LDA against r²SCAN+rVV10": {"on_each_member's_sign": {"agree": 0, "disagree": 0, "too_close_to_tell": 2}, "on_each_pair's_order": {"agree": 0, "disagree": 0, "too_close_to_tell": 1}, "mean_difference": 0.0, "mean_absolute_difference_as_percent_of_the_mean_size": null, "mean_absolute_difference_in_changes_between_members_as_percent_of_their_mean_size": null}}}]}